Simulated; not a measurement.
{"formula": "Cu2MgSiSe3S", "space_group": "Cm", "property": "point defect", "of": {"defect": "S vacancy"}, "method": {"name": "r²SCAN supercell at one k-point, searched from several starting structures in PBEsol, corrected for its size, and set against HSE06's band edges", "program": "VASP 6.6.1, with our DFT code for the band edges and the permittivity, and pydefect 0.10.1 for the correction", "known_error": "Seven anion vacancies' levels were 0.6 eV from measured ones on average; formation energies were 0.5 eV off for Schottky and Frenkel pairs, nearly all in halides, and a like calculation of neutral oxygen vacancies was 0.8 eV off."}, "notes": ["Charges from +2 to 0 were calculated, in a supercell of 48 atoms whose images lie 10.3 Å apart. There, at one mean-value k-point, away from Γ, VASP relaxed eight defect structures with PBEsol, and then, with r²SCAN, the best at each charge that the defect held. A relaxation stops, often at its first step in the second functional, once it is predicted to gain under 4 meV more in the first or 8 meV in the second, and that gain is counted. One that runs out of steps may have up to 50 meV left. The size correction (after Kumagai and Oba) uses a static permittivity of 8.8 to 9.1 by axis.", "The remaining notes are on the crystal's structure and ground state.", "r²SCAN puts Cu's and Ag's filled d levels too high, so such a compound's gap is typically 0.6 to 1.1 eV too narrow, and can close."], "caution": "Some of these results are doubtful; see the notes after them.", "values": {"host_band_gap_eV": 2.22, "stable_charges": null, "transition_levels": [{"charges": "+2/0", "above_valence_band_eV": 0.64, "below_conduction_band_eV": 1.58}], "formation_energy_with_fermi_level_at_valence_band_top_eV": {"+2": 1.05, "+1": 2.0, "0": 2.34}, "formation_energy_with_fermi_level_in_mid_gap_eV": 2.34, "growth_for_these_energies": {"favours_the_defect": "most", "chemical_potentials_from_elements_at_0_K_eV": {"S": -1.04}, "in_equilibrium_with": ["the phases into which the crystal would decompose, in its place", "elemental Cu", "solid Cu₃SiSe₄ from OQMD", "solid Mg₂SiS₄ from the Materials Project", "solid Mg₂SiSe₄ from the Materials Project", "solid Cu₄Si from our own calculations"]}, "opposite_growth": {"chemical_potentials_from_elements_at_0_K_eV": {"S": -1.01}, "in_equilibrium_with": ["the phases into which the crystal would decompose, in its place", "elemental Cu", "solid Cu₃SiSe₄ from OQMD", "solid Mg₂SiS₄ from the Materials Project", "solid Mg₂SiSe₄ from the Materials Project", "solid MgSe from the Materials Project"], "adds_to_formation_energy_eV": 0.03}, "capture_of_a_carrier": {"charge_before": 2, "captures": "electron", "zero_phonon_line_eV": 1.27, "relaxation_energy_eV": 0.23, "mean_phonon_energy_meV": 31, "huang_rhys_factor": 7.2, "classical_barrier_to_nonradiative_capture_eV": 1.21, "emission_peak_if_radiative_eV": 1.04, "emission_width_at_300_K_eV": 0.27}}, "structure": {"cell": {"a": 7.922, "b": 7.937, "c": 6.629, "beta": 126.18}, "sites": [["Cu", "4b", 0, 0.2359, 0], ["Mg", "2a", 0.4812, 0, 0.4739], ["Si", "2a", 0.9988, 0, 0.4828], ["Se", "2a", 0.6395, 0, 0.2252], ["Se", "4b", 0.1235, 0.2298, 0.7423], ["S", "2a", 0.0955, 0, 0.2384]], "relaxed_in": "r²SCAN", "starting_structure": "a calculated one from the Open Quantum Materials Database"}, "ground_state": {"method": "r²SCAN", "program": "our DFT code", "energy_above_hull_meV_per_atom": 20, "magnetic_order": "none"}, "notes_on_the_results": {"notes": ["Aligned by the mean electrostatic potential, HSE06's valence-band top lies 0.67 eV below r²SCAN's, and its conduction-band bottom 0.09 eV above r²SCAN's, whose gap is 1.46 eV with the supercell's settings. Unless it is said below, a deep level stays put while those edges move, so its depth changes by that edge's shift.", "The level (+2/0) takes more than one electron at once (negative U), and there the charge +1 lies 0.31 eV higher.", "At a charge of +2, one Mg atom nearby moves 1.5 Å away from the site, and then has 3 Se at 2.53 Å, 2 Cu at 2.79 to 2.83 Å and 1 S at 3.04 Å. At a charge of 0, its nearest Si (at first 2.16 Å away) moves about 0.35 Å inwards, its 2 nearest Cu (at first 2.27 Å away) move about 0.7 Å outwards, and its nearest Mg (at first 2.48 Å away) moves about 0.45 Å inwards.", "These energies put the crystal 20 meV per atom above its competing phases of other formulas, which is within the functional's error, so it is taken as level with them, which narrows the chemical potentials' range or fixes them.", "At a charge of +2 the defect can capture an electron from the conduction-band bottom, which frees 1.27 eV. The atoms then move, by 2.1 amu^½ Å in mass-weighted distance, and give 0.23 eV to phonons, so the emission peaks at 1.04 eV. Of that relaxation, 0.05 eV is the correction for the cell's size, mostly for the ions' polarisation beyond it. The motion and its forces are only those within the cell. By the forces that set off that motion, the phonons' mean energy is 31 meV, and so the Huang–Rhys factor is 7.2. That makes the band 0.20 eV wide at half its height in the cold, and 0.27 eV at 300 K. The two states' parabolas cross 1.2 eV up, which is the classical barrier to capture without light. Any error in HSE06's gap passes into these energies. This capture is at the level (+2/+1), 0.95 eV above the valence-band top and 1.27 eV below the conduction-band bottom. That isn't among the levels above, since the state at a charge of +1 misses being stable by 0.31 eV where it comes nearest. In that state, with one unpaired electron and 68% of the atoms' spin on one Si, two Cu and two Se, one Mg atom nearby moves 1.5 Å away from the site, and then has 3 Se at 2.53 Å, 2 Cu at 2.78 to 2.82 Å and 1 S at 3.07 Å. Stiff modes rule the phonons' mean energy, so the Huang–Rhys factor is a lower bound. In our tests in GaN, this method's emission peaks were 0.15 to 0.9 eV too low.", "No run was made at a negative charge, since the search stops where PBEsol shows no level of the defect's own for more electrons, so such a state isn't ruled out.", "A separate search, for the crystal's doping limits, found this defect lower, with a formation energy at the valence-band top of 4.02 eV at a charge of −1 and 6.35 eV at −2. So which charges are stable isn't settled, nor is any level or energy that this undercuts. With the Fermi level at the conduction-band bottom, Se on S's site and a distant vacancy of Se together cost 0.9 eV less, so there this vacancy may turn into such a pair.", "These numbers aren't settled, and are only for information. The charges that came out stable are +2 and 0.", "The level (+2/0) lies inside r²SCAN's own valence band, and would leave the gap if it moved with that edge to HSE06's. Only the nearest neighbours are listed, so longer bonds may be left out."]}, "run_times": {"this_property": ["Our DFT code, r²SCAN single point (8 atoms, 60 k-points): 13 s on 4 vCPUs (AMD EPYC).", "Our DFT code, HSE06 single point with band energies (8 atoms, 100 k-points, bands at 3 k-points): 94 s on 16 vCPUs (AMD EPYC).", "Our DFT code, r²SCAN single point with band energies (8 atoms, 5×5×5 k-mesh, bands at 4 k-points): 16 s on 4 vCPUs (AMD EPYC).", "Our DFT code, r²SCAN DFPT Γ-point phonons, permittivity and Born charges with their ground state (8 atoms, 128 k-points, further k-points of its own for the field's response): 67 s on 16 vCPUs (AMD EPYC).", "pydefect, finite-size charge corrections, 8 runs: 2 to 3 s each on 4 vCPUs, summing to 17 s.", "Its runs, timed or not, include those on the perfect crystal, and any on an element, but not those behind its hull of competing phases."]}}